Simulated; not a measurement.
{"material": "amorphous Si₆₇La₃₃ oxynitride with 55% N", "nominal_atomic_percent": {"La": 13.53, "N": 32.45, "O": 26.55, "Si": 27.47}, "how_its_cells_were_made": "The learned potential PET-MAD-S 1.6 cooled 6 melts of about 101 atoms (starting temperature 3500 to 4100 K) at 76 to 90 K/ps, with its pressure corrected to DFT's, to 45% of their starting temperature, and then to 300 K in a few ps. VASP, in r²SCAN+rVV10 without spin, then relaxed each glass's atoms and volume at 0 K. Springs kept the hot anions from pairing. So fast a quench leaves more disorder than a real glass has, and the composition may really crystallise or unmix.", "cells": 6, "density": {"method": "The volume that VASP's r²SCAN+rVV10 gave after the learned potential's quench.", "known_error": "It was 4% from the measured density (root mean square) in 45 oxide glasses and dense films.", "g_per_cm3": 4.34}, "thermal_conductivity": {"method": "Calculated by the harmonic theory of Allen and Feldman, in r²SCAN+rVV10 without spin, by our plane-wave PAW DFT code. That relaxed each cell's atoms again at its volume, to 0.003 eV/Å, and found its force constants by perturbation theory, at 500 eV and Γ. They were interpolated to 4×4×4 wavevectors, with the long-ranged forces of the Born charges. A mode's diffusivity sums its couplings to the others by the heat flux, and we gave that sum's delta function a Gaussian's standard deviation of 1.4 meV, which is four spacings of the lower half of the modes. The modes have Bose–Einstein statistics, and the structure is frozen at every temperature. Anharmonicity, the long free paths of sound waves, any electrons' heat and a film's interfaces are left out.", "known_error": "It usually reads low, and it failed its check on films. For about 55 bulk oxide glasses at room temperature, it gave a median 0.8 of the measured value, and 0.65 to 1.1 for eight in ten. About a quarter of those were measured as diffusivities, which we multiplied by our own heat capacities. For 19 oxide and nitride films the median was 0.8 too, but that range was 0.5 to 1.6, and it predicted the changes between one laboratory's films no better than assuming none. In–Zn and In–Ga–Zn oxides read 0.45 to 0.75, and no oxide of Hf or Zr could be checked. Other temperatures are nearly unchecked, and the cold values can be much lower still, as Si₃N₄'s was at 100 K.", "numerical_tests": "In tests on three to fourteen oxide cells each, other k-points, a higher cutoff or HSE06 moved the value at 300 K by under 2%. Twice the atoms moved Al₂O₃'s by 2%, and SiO₂'s by −1 ± 8%. VASP's force constants, with our own sum, agreed within 3% in two cells.", "at_300_k_w_per_m_k": 0.737, "its_standard_error_over_the_cells": 0.01, "by_cell_at_300_k_w_per_m_k": {"1": 0.724, "2": 0.709, "3": 0.77, "4": 0.707, "5": 0.765, "6": 0.744}, "thermal_diffusivity_at_300_k_mm2_per_s": 0.371, "by_temperature_w_per_m_k": {"100 K": 0.342, "150 K": 0.487, "200 K": 0.596, "250 K": 0.676, "300 K": 0.737, "400 K": 0.818, "500 K": 0.868, "600 K": 0.899}}, "minimum_thermal_conductivity": {"method": "Cahill and Pohl's formula, for comparison, with the speeds of sound from Voigt's averages of VASP's r²SCAN+rVV10 elastic constants. For those a learned potential proposed how the ions follow a strain.", "known_error": "For about 75 oxides and nitrides, the value at 300 K was a median 1.0 times the measured one, and 0.7 to 1.6 for eight in ten. Such cells' Young's moduli average about a fifth under the measured ones, so the speeds are probably a tenth low.", "longitudinal_and_transverse_speeds_km_per_s": [6.18, 3.25], "at_300_k_w_per_m_k": 1.1, "at_high_temperature_w_per_m_k": 1.2}, "thermodynamics": {"method": "Our harmonic sums over the same r²SCAN+rVV10 modes of our DFT code, at constant volume.", "known_error": "They weren't checked against measurements. They leave out anharmonicity, expansion, the glass transition and the configurational entropy.", "heat_capacity_j_per_g_k": {"100 K": 0.174, "150 K": 0.264, "200 K": 0.341, "250 K": 0.405, "300 K": 0.457, "400 K": 0.532, "500 K": 0.581, "600 K": 0.613}, "vibrational_entropy_at_300_k_j_per_k_and_mole_of_atoms": 16.1, "zero_point_energy_mev_per_atom": 90.7}, "vibrations": {"method": "Our sums over the same harmonic r²SCAN+rVV10 modes and Allen–Feldman diffusivities of our DFT code, with the cells pooled. A participation ratio is 1 where all atoms share a mode's energy equally.", "known_error": "They weren't checked against measurements. In four cells of various glasses, VASP's wavenumbers agreed within about 5 cm⁻¹ (root mean square). So small a cell describes the lowest band poorly, and overstates a localised mode's participation ratio.", "columns": ["per cent of the modes", "their mean diffusivity in mm²/s", "per cent of the conductivity at 300 K", "their mean participation ratio at Γ", "per cent of the infrared intensity at Γ, by the Born charges of every cell"], "by_wavenumber_per_cm": {"0 to 100": [7.9, 0.553, 18.1, 0.12, 1.0], "100 to 200": [13.7, 0.425, 23.2, 0.29, 5.0], "200 to 300": [12.4, 0.403, 18.4, 0.42, 4.5], "300 to 400": [12.4, 0.384, 15.7, 0.41, 5.7], "400 to 500": [11.6, 0.357, 11.9, 0.41, 8.5], "500 to 600": [7.8, 0.27, 5.2, 0.35, 6.5], "600 to 700": [6.3, 0.148, 1.8, 0.23, 6.0], "700 to 800": [6.8, 0.172, 1.8, 0.23, 14.1], "800 to 900": [7.5, 0.184, 1.7, 0.19, 19.6], "900 to 1000": [6.9, 0.213, 1.4, 0.16, 17.3], "1000 to 1100": [4.8, 0.187, 0.6, 0.1, 8.4], "1100 to 1200": [1.6, 0.089, 0.1, 0.05, 2.7], "1200 to 1300": [0.2, 0.039, 0.0, 0.02, 0.5]}}, "dielectric_response": {"method": "Perturbation theory in r²SCAN+rVV10 by our DFT code, on a shifted 2×2×2 mesh, with the ions' part from the harmonic modes at Γ. One soft mode can dominate that part in a cell, so these are medians over every cell.", "known_error": "These weren't themselves checked against measurements. In 356 oxide cells both constants were a median 2% above those of a method in VASP, whose static constant erred by about 25% against measured oxides. That one was 1.6 to 1.8 times too high for five of nine films with much La or Zr, and only 0.4 to 0.6 of the four highest measured constants, those of Nb₂O₅, SrTa₂O₆, LaLuO₃ and a bismuth borate.", "electronic_dielectric_constant": 4.05, "static_dielectric_constant": 14.3, "mean_born_charges_e": {"La": 4.05, "N": -2.55, "O": -2.23, "Si": 3.19}}, "run_times": ["r²SCAN+rVV10 relaxation, perturbation theory with a field and Allen–Feldman sums in our DFT code, 6 runs (100 to 105 atoms): 426 to 675 s each on 16 vCPUs (AMD EPYC)."]}